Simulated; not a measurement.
{"formula": "Sn2Se3S", "space_group": "Pm", "property": "effective masses", "method": {"name": "r²SCAN+rVV10 without spin–orbit coupling or phonons, as the bare bands' conductivity masses, averaged over each edge's carriers at 300 K", "program": "The DFT code and BoltzTraP2 26.3.1", "known_error": "In our tests against HSE06 with spin–orbit coupling, r²SCAN's mean masses were 8% off for the electrons of 12 semiconductors and 13% off for the holes of nine, which were mostly too light."}, "notes": ["The layers lie in the bc plane.", "A carrier's mass is the harmonic mean over directions.", "The distance to the next band is the least at one k-point, among the states within 0.1 eV of the edge.", "Spin–orbit coupling on its heavy atoms can change the masses markedly.", "Coordinates of k are in the reciprocal axes of the conventional cell."], "caution": "Some of these results are doubtful; see the notes after them.", "values": {"electron_mass_mₑ": 0.44, "electron_masses_by_direction_mₑ": {"along c": 0.32, "along b": 0.46, "along a": 0.65}, "electron_mass_within_layers_mₑ": 0.38, "electron_density_of_states_mass_mₑ": 1.4, "effective_density_of_conduction_states_at_300_K_per_cm3": 4e+19, "conduction_bottom_at": "near k = (0.33, 0.49, −0.48)", "distance_to_the_next_conduction_band_eV": 0.06, "hole_mass_mₑ": 0.85, "hole_masses_by_direction_mₑ": {"along b": 0.39, "at 21° from [10−1]": 1.4, "at 18° from [101]": 3.9}, "hole_mass_within_layers_mₑ": 0.69, "hole_density_of_states_mass_mₑ": 1.8, "effective_density_of_valence_states_at_300_K_per_cm3": 6.2e+19, "valence_top_at": "zone-boundary point k = (0, 0, 0.5)", "distance_to_the_next_valence_band_eV": 0.08}, "structure": {"cell": {"a": 6.179, "b": 3.786, "c": 6.551, "beta": 89.97}, "sites": [["Sn", "1a", 0, 0, 0], ["Sn", "1b", 0.0035, 0.5, 0.4957], ["Se", "1a", 0.2595, 0, 0.3298], ["Se", "1a", 0.7449, 0, 0.6635], ["Se", "1b", 0.2568, 0.5, 0.8321], ["S", "1b", 0.7692, 0.5, 0.1662]], "relaxed_in": "r²SCAN+rVV10", "starting_structure": "a calculated one from the Open Quantum Materials Database"}, "ground_state": {"method": "r²SCAN+rVV10", "program": "dft", "energy_above_hull_meV_per_atom": 6, "magnetic_order": "none"}, "notes_on_the_results": {"notes": ["A check of the slopes at some points suggests that the interpolation makes the holes about 9% too heavy.", "The remaining notes are on the crystal's structure and ground state.", "At its size, the gap in r²SCAN+rVV10 is typically 20 to 40% too narrow, by our tests, and can be under half the real one."]}, "run_times": {"this_property": ["r²SCAN+rVV10 single point with band energies, 2 runs (6 atoms, 60 k-points): 10 s (bands at 1 k-point) and 18 s (bands at 95 k-points) on 4 vCPUs (AMD EPYC).", "r²SCAN+rVV10 single point with band energies, 4 runs (6 atoms, 60 k-points): from 8 s (bands at 247 k-points) to 12 s (bands at 320 k-points) on 16 vCPUs (AMD EPYC), summing to 41 s.", "BoltzTraP2, band interpolation and Boltzmann transport (6 atoms, 6 bands, 590 irreducible k-points): 10 s on 4 vCPUs (AMD EPYC).", "Together these used 13 vCPU-minutes."]}}